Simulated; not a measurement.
{"formula": "CaPtO3", "space_group": "Cmcm", "property": "infrared spectrum", "method": {"name": "r²SCAN, from the harmonic vibrations at Γ and the Born charges", "program": "dft", "known_error": "In our tests of r²SCAN on 200 measured infrared and Raman lines of 41 crystals, half of the frequencies were within 1.6% and nine in ten within 7%, soft ones worst, but no intensity was compared with a measurement."}, "notes": ["By symmetry, the optical modes are 4Ag + 3B1g + B2g + 4B3g, seen in Raman spectra alone; 5B1u + 5B2u + 3B3u, seen in infrared spectra alone; and 2Au, seen in neither.", "The lines are at their harmonic, transverse frequencies. Stability away from Γ wasn't calculated. Intensities are areas, averaged over directions and for a mole of the formula as it's written. A relative one has the largest as 100, and is null where symmetry forbids the line. Brackets give the direction of the field that is absorbed. Only the main shares of the kinetic energy are given. A line with no motion named may still stretch bonds.", "The values leave out spin–orbit coupling.", "The remaining notes are on the crystal's structure and ground state.", "The measured crystal that matches it was made under high pressure, and may be only metastable at normal pressure.", "In our tests on compounds of Rh, Ir, Pd, Pt or Au with oxygen or a halogen, the gap in r²SCAN was typically 30 to 50% narrower than HSE06's, which may itself be too wide."], "values": {"infrared_active_lines": 13, "strongest_line_cm-1": 502, "its_intensity_km_per_mol": 1293, "total_intensity_km_per_mol": 3166, "highest_polar_longitudinal_frequency_cm-1": 694, "lines": [{"frequency_cm-1": 107, "symmetry": "Au", "relative_intensity": null, "raman_active": false, "kinetic_energy": "Pt 87%"}, {"frequency_cm-1": 119, "symmetry": "B1u (∥ c)", "relative_intensity": 0, "raman_active": false, "kinetic_energy": "Pt 83%, O 17%"}, {"frequency_cm-1": 143, "symmetry": "B1g", "relative_intensity": null, "raman_active": true, "kinetic_energy": "Ca 79%, O 21%"}, {"frequency_cm-1": 172, "symmetry": "B3u (∥ a)", "relative_intensity": 3, "raman_active": false, "kinetic_energy": "Ca 74%, Pt 18%"}, {"frequency_cm-1": 187, "symmetry": "B1u (∥ c)", "relative_intensity": 8, "raman_active": false, "kinetic_energy": "Ca 83%, Pt 16%"}, {"frequency_cm-1": 188, "symmetry": "B2u (∥ b)", "relative_intensity": 2, "raman_active": false, "kinetic_energy": "Pt 87%"}, {"frequency_cm-1": 223, "symmetry": "Ag", "relative_intensity": null, "raman_active": true, "kinetic_energy": "Ca 93%"}, {"frequency_cm-1": 267, "symmetry": "B3g", "relative_intensity": null, "raman_active": true, "kinetic_energy": "Ca 51%, O 49%"}, {"frequency_cm-1": 268, "symmetry": "B2u (∥ b)", "relative_intensity": 21, "raman_active": false, "kinetic_energy": "Ca 79%, Pt 16%"}, {"frequency_cm-1": 285, "symmetry": "B3g", "relative_intensity": null, "raman_active": true, "kinetic_energy": "O 51%, Ca 49%"}, {"frequency_cm-1": 331, "symmetry": "B1g", "relative_intensity": null, "raman_active": true, "kinetic_energy": "O 80%, Ca 20%"}, {"frequency_cm-1": 336, "symmetry": "Ag", "relative_intensity": null, "raman_active": true, "kinetic_energy": "O 99%"}, {"frequency_cm-1": 371, "symmetry": "B3u (∥ a)", "relative_intensity": 10, "raman_active": false, "kinetic_energy": "O 88%"}, {"frequency_cm-1": 389, "symmetry": "B1u (∥ c)", "relative_intensity": 12, "raman_active": false, "kinetic_energy": "O 87%"}, {"frequency_cm-1": 428, "symmetry": "B2u (∥ b)", "relative_intensity": 1, "raman_active": false, "kinetic_energy": "O 91%"}, {"frequency_cm-1": 498, "symmetry": "Au", "relative_intensity": null, "raman_active": false, "kinetic_energy": "O 87%", "motion": "stretches Pt–O"}, {"frequency_cm-1": 502, "symmetry": "B3u (∥ a)", "relative_intensity": 100, "raman_active": false, "kinetic_energy": "O 88%", "motion": "stretches Pt–O"}, {"frequency_cm-1": 504, "symmetry": "Ag", "relative_intensity": null, "raman_active": true, "kinetic_energy": "O 94%"}, {"frequency_cm-1": 508, "symmetry": "B1u (∥ c)", "relative_intensity": 4, "raman_active": false, "kinetic_energy": "O 85%", "motion": "stretches Pt–O"}, {"frequency_cm-1": 536, "symmetry": "B2u (∥ b)", "relative_intensity": 24, "raman_active": false, "kinetic_energy": "O 87%", "motion": "stretches Pt–O"}, {"frequency_cm-1": 548, "symmetry": "B2g", "relative_intensity": null, "raman_active": true, "kinetic_energy": "O 100%", "motion": "stretches Pt–O"}, {"frequency_cm-1": 550, "symmetry": "B1g", "relative_intensity": null, "raman_active": true, "kinetic_energy": "O 100%", "motion": "stretches Pt–O"}, {"frequency_cm-1": 559, "symmetry": "B3g", "relative_intensity": null, "raman_active": true, "kinetic_energy": "O 99%", "motion": "stretches Pt–O"}, {"frequency_cm-1": 573, "symmetry": "Ag", "relative_intensity": null, "raman_active": true, "kinetic_energy": "O 100%", "motion": "stretches Pt–O"}, {"frequency_cm-1": 599, "symmetry": "B2u (∥ b)", "relative_intensity": 9, "raman_active": false, "kinetic_energy": "O 92%"}, {"frequency_cm-1": 623, "symmetry": "B1u (∥ c)", "relative_intensity": 50, "raman_active": false, "kinetic_energy": "O 93%", "motion": "stretches Pt–O"}, {"frequency_cm-1": 671, "symmetry": "B3g", "relative_intensity": null, "raman_active": true, "kinetic_energy": "O 100%", "motion": "stretches Pt–O"}]}, "structure": {"cell": {"a": 3.142, "b": 9.892, "c": 7.35}, "sites": [["Ca", "4c", 0, 0.2496, 0.25], ["Pt", "4a", 0, 0, 0], ["O", "4c", 0, 0.9168, 0.25], ["O", "8f", 0, 0.372, 0.5473]], "relaxed_in": "r²SCAN", "starting_structure": "a measured one from the Crystallography Open Database"}, "ground_state": {"method": "r²SCAN", "program": "dft", "energy_above_hull_meV_per_atom": 0, "magnetic_order": "none"}, "notes_on_the_results": {"notes": ["The Born charges, as means over directions and each element's atoms, are 2.71 for Ca, 2.97 for Pt and −1.89 for O."]}, "run_times": {"this_property": ["r²SCAN DFPT Γ-point phonons, permittivity and Born charges with their ground state (10 atoms, 144 k-points, 144-point k-mesh for the density and further k-points of its own for the field's response): 21 s on 16 vCPUs (AMD EPYC)."]}}